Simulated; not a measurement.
{"formula": "SrFe4Al8", "space_group": "I4/mmm", "property": "orbital make-up of the electronic states", "method": {"name": "r²SCAN, with Löwdin's projections of the states", "program": "our DFT code", "known_error": "In our tests on 61 crystals, our DFT code and VASP agreed within 0.05 eV on a centre and 1 point on a share nine times in ten, but another choice of orbitals often changes a share by 10 to 60% of itself, and typically moves a centre by 0.1 eV, or by 0.3 for an early metal's d and 0.7 for a metal's p."}, "notes": ["Our DFT code projects the states on free atoms' orbitals, made orthogonal by Löwdin's method, and our own script averages over energy, so counts and shares are approximate.", "A shell's centre is the mean energy of the middle 80% of its filled states, over all its element's atoms, and its marks are the means around their 10% and 90% points. Its count includes its share of the bonds, so a formally empty shell has one too.", "Energies are from the Fermi level, and states are counted down to −12 eV, or −17 for Al 3p. A shell may have gaps between its marks, so its centre is a mean and needn't be a level. Weight in a distant band can pull a mark far out, and the centre too.", "Densities of states are of both spins, and are converged to about 5%, except beside narrow peaks and in dips. Those at the Fermi level are averaged over about 0.1 eV, so beside a steep edge they take in its tail.", "The rest of the states lies in shells that aren't named, such as most elements' outer s, or in no orbital, as between the atoms. Most metals' empty p shells aren't projected on, so their neighbours' counts and shares take in part of that weight.", "The empty d shell of Sr is projected on for the shares, and not for the counts.", "The d shell of Sr is wide enough to take in part of the neighbours' states, so its weight at the Fermi level can be too high.", "The remaining notes are on the crystal's structure and ground state.", "r²SCAN puts the magnetic metals Cr, Fe and Co too low in energy beside many of their compounds, so one that has been made can seem unstable, most of all where that element is among its competing phases.", "r²SCAN can give a metal moments that are too large, or that the real one lacks, and can choose the wrong order."], "values": {"filled_shells": {"Fe 3d": {"electrons_per_atom": 6.9, "centre_eV": -2.42, "lower_mark_eV": -4.2, "upper_mark_eV": -0.8}, "Al 3p": {"electrons_per_atom": 2.3, "centre_eV": -3.63, "lower_mark_eV": -7.7, "upper_mark_eV": -0.9}}, "states_at_the_fermi_level_per_eV_per_atom": 0.48, "mean_states_per_eV_per_atom_in_ranges_from_the_fermi_level": {"−1.5 to 0 eV": 0.58, "−0.3 to 0 eV": 0.43, "0 to 0.3 eV": 0.53, "0 to 1.5 eV": 0.46}, "shares_at_the_fermi_level_percent": {"Fe 3d": 59, "Al 3p": 27, "Sr 4d": 5, "the rest": 10}, "states_at_the_fermi_level_per_eV_per_atom_of_its_element": {"Sr 4d": 0.32, "Fe 3d": 0.92, "Al 3p": 0.21}}, "structure": {"cell": {"a": 8.887, "c": 5.052}, "sites": [["Sr", "2a", 0, 0, 0], ["Fe", "8f", 0.25, 0.25, 0.25], ["Al", "8i", 0.343, 0, 0], ["Al", "8j", 0.2694, 0.5, 0]], "relaxed_in": "r²SCAN", "starting_structure": "a calculated one from the Alexandria database"}, "ground_state": {"method": "r²SCAN", "program": "our DFT code", "energy_above_hull_meV_per_atom": 13, "magnetic_order": "ferromagnetic"}, "notes_on_the_results": {"notes": ["Within 1.5 eV of the Fermi level the density of states, per eV and atom and averaged over about 0.1 eV, is highest (0.80) at −1.00 eV. Within 1.5 eV of the Fermi level it is lowest (0.40) at −0.45 eV."]}, "run_times": {"this_property": ["Our DFT code, r²SCAN single point with density of states, 2 runs (13 atoms, 8×8×8 k-mesh, 15×15×15 k-mesh for the density of states, spin-polarised): 57 to 63 s each on 16 vCPUs (AMD EPYC).", "Of these, the runs added for the analysis of the shells (methods run: r²SCAN) used 17 vCPU-minutes.", "Of these, the runs added for the analysis of the Fermi level (methods run: r²SCAN) used 15 vCPU-minutes.", "A calculation may also rest on runs that weren't added for it."]}}